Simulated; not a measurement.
{"formula": "Ca2NiSi", "space_group": "R3m", "property": "band gap", "method": {"name": "HSE06, without phonons or spin–orbit coupling", "program": "dft", "known_error": "In our tests HSE06 closed several narrow gaps, of up to 0.3 eV, and an optical one of 0.75 eV. A zero can also be false where the real crystal has a lower symmetry."}, "values": {"band_gap_eV": 0.0}, "structure": {"cell": {"a": 3.99, "c": 22.659}, "sites": [["Ca", "3a", 0, 0, 0], ["Ca", "3a", 0, 0, 0.1709], ["Ni", "3a", 0, 0, 0.4185], ["Si", "3a", 0, 0, 0.7522]], "relaxed_in": "r²SCAN+rVV10", "starting_structure": "a calculated one from the Alexandria database"}, "ground_state": {"method": "r²SCAN+rVV10", "program": "dft", "energy_above_hull_meV_per_atom": 29, "band_gap_eV": 0.0, "magnetic_order": "none"}, "run_times": {"this_property": ["HSE06 single point with band energies (4 atoms, 196 k-points, bands at 8 k-points): 21 s on 16 vCPUs (AMD EPYC)."]}}